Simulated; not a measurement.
{"formula": "Rb2GeS3", "space_group": "C2/m", "property": "point defect", "of": {"defect": "interstitial H"}, "method": {"name": "HSE06 supercell at one k-point, with the atoms held where r²SCAN+rVV10 left them after a search in PBEsol, and corrected for its size", "program": "VASP 6.6.1, with our DFT code for the band gap and the permittivities, and pydefect 0.10.1 for the correction", "known_error": "Hydrogen's levels were 0.09 eV from measured ones on average in eight semiconductors, though in wide gaps it came out deep where a shallow state is also seen."}, "notes": ["Charges from +1 to −1 were calculated, in a supercell of 48 atoms whose images lie 11.8 Å apart. There, at one mean-value k-point, away from Γ, VASP relaxed eleven defect structures with PBEsol, and then, with r²SCAN+rVV10, the best at each charge that the defect held. A relaxation stops, often at its first step in the second functional, once it is predicted to gain under 4 meV more in the first or 8 meV in the second, and that gain is counted. One that runs out of steps may have up to 50 meV left. The size correction (after Kumagai and Oba) uses a static permittivity of 6.2 to 7.6 by axis.", "Only its likeliest places were calculated, so a lower one may have been missed. Only the nearest neighbours are listed, so longer bonds may be left out.", "The remaining notes are on the crystal's structure and ground state.", "The gap in r²SCAN+rVV10 is typically 20 to 30% too narrow, by our tests."], "caution": "Some of these results are doubtful; see the notes after them.", "structure": {"cell": {"a": 13.328, "b": 6.864, "c": 9.581, "beta": 124.89}, "sites": [["Rb", "4i", 0.082, 0, 0.3626], ["Rb", "4i", 0.3059, 0, 0.1844], ["Ge", "4i", 0.3804, 0, 0.8144], ["S", "4g", 0, 0.2552, 0], ["S", "4i", 0.2035, 0, 0.7739], ["S", "4i", 0.3873, 0, 0.5949]], "relaxed_in": "r²SCAN+rVV10", "starting_structure": "a measured one from the Crystallography Open Database"}, "values": {"host_band_gap_eV": 3.39, "stable_charges": [1, -1], "transition_levels": [{"charges": "+1/-1", "above_valence_band_eV": 2.12, "below_conduction_band_eV": 1.27}]}, "ground_state": {"method": "r²SCAN+rVV10", "program": "our DFT code", "energy_above_hull_meV_per_atom": 0, "magnetic_order": "none"}, "notes_on_the_results": {"notes": ["VASP then ran HSE06 on three of the defect's structures and on the perfect cell, with the atoms held. Those are the states that were stable in r²SCAN or might become so, and the hybrid hasn't tested any other charge. The valence-band top is the perfect cell's highest level, moved by r²SCAN's step from its k-point to the true top, and the gap of 3.4 eV is HSE06's by our DFT code.", "As the Fermi level rises through the gap, the defect's charge goes from +1 to −1. (+1/−1) lies 2.12 eV above the valence-band top and 1.27 eV below the conduction-band bottom. It takes more than one electron at once (negative U), and there the charge 0 lies 0.55 eV higher.", "Counting from the valence-band top, the study from r²SCAN+rVV10's energies, in the same gap, has (+1/−1) at 2.02 eV.", "At a charge of +1, it has 1 S at 1.39 Å, and 2 S atoms have moved 0.6 to 0.7 Å towards it. At a charge of −1, it has 1 Ge at 1.53 Å, and one Ge atom has moved 1.0 Å towards it.", "HSE06 often makes so wide a gap too narrow, by a few tenths of an eV or, in the widest, by over 2 eV, so levels may lie further from one edge or both than is given, and one just inside the true gap may be missed.", "The remaining notes are on the crystal's structure and ground state.", "Learned potentials relaxed some other structures of this formula and put them higher, and DFT didn't calculate them, so one may still be lower."]}, "run_times": {"this_property": ["Our DFT code, r²SCAN single point, 2 runs (12 atoms): 7 s (30 k-points) and 13 s (108 k-points) on 4 vCPUs (AMD EPYC).", "Our DFT code, r²SCAN single point with band energies (12 atoms, 30 k-points, bands at 69 k-points): 7 s on 16 vCPUs (AMD EPYC).", "Our DFT code, r²SCAN single point with band energies (12 atoms, 30 k-points, bands at 11 k-points): 9 s on 4 vCPUs (AMD EPYC).", "Our DFT code, HSE06 single point with band energies (12 atoms, 30 k-points, bands at 2 k-points): 1.7 min on 16 vCPUs (Intel Xeon).", "Our DFT code, r²SCAN single point with band energies (12 atoms, 60 k-points, bands at 4 k-points): 12 s on 4 vCPUs (Intel Xeon).", "Our DFT code, r²SCAN DFPT Γ-point phonons, permittivity and Born charges with their ground state (12 atoms, 45 k-points, further k-points of its own for the field's response): 37 s on 16 vCPUs (Intel Xeon).", "pydefect, finite-size charge corrections, 13 runs: 2 to 3 s each on 4 vCPUs (AMD EPYC), summing to 28 s.", "Its runs, timed or not, include those on the perfect crystal, and the semilocal search for the defect's structures."]}}